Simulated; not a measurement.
{"formula": "ZrSiS", "space_group": "P4/nmm", "property": "the optical frequencies, with the atoms that move in each", "method": {"name": "lattice dynamics at Γ, starting from the crystal as relaxed in revPBE+D3", "program": "our DFT code", "run_in": "revPBE+D3", "as_run": ["Our DFT code calculated the vibrations at Γ by perturbation theory in revPBE+D3, for the relaxed crystal."], "in_general": "The harmonic frequencies at the zone centre of the primitive cell are calculated in the ground state's own method and magnetic order, for a metal or an insulator. They leave out the longitudinal shift, anharmonicity and the rest of the zone, so they can't show that a crystal is stable. Against 15 or more crystals' measurements, r²SCAN's and HSE06's highest frequency was typically 2 or 3% off, more if soft. Our DFT code gives the force constants, or VASP the forces on displaced atoms, from which our own scripts take them. The scripts impose the crystal's symmetry and the acoustic sum rule, and find the modes."}, "notes": ["Our DFT code calculated the vibrations at Γ by perturbation theory in revPBE+D3, for the relaxed crystal."], "structure": {"origin_choice": 2, "cell": {"a": 3.496, "c": 7.977}, "sites": [["Zr", "2c", 0.25, 0.25, 0.2705], ["Si", "2a", 0.75, 0.25, 0], ["S", "2c", 0.25, 0.25, 0.6205]], "relaxed_in": "revPBE+D3", "starting_structure": "a measured one from the Crystallography Open Database"}, "values": {"lowest_optical_vibration_at_Γ_in_cm⁻¹": 139, "highest_vibration_at_Γ_without_the_longitudinal_shift_in_cm⁻¹": 384}, "notes_on_the_results": {"notes": ["Optical vibrations at Γ in cm⁻¹, each with the element that has the largest share of its kinetic energy: 139 (×2, 83% Zr), 204 (×2, 78% Si), 221 (85% Zr), 285 (79% S), 305 (×2, 63% S), 305 (85% S), 320 (100% Si), 340 (×2, 79% S), 364 (74% Si), 384 (×2, 92% Si).", "Each element's frequency in cm⁻¹, if one of its atoms moved in every primitive cell, all in step, with the other atoms held, as a root mean square over sites and directions: Zr 201, Si 307 and S 284. That leaves out the forces between an atom and its own copies, the nearest 3.5 Å away, so an atom that moved alone could be far faster. The root mean square of all the frequencies at Γ, with the three acoustic ones as zero, is 268 cm⁻¹."]}, "run_times": {"this_calculation": ["Our DFT code, revPBE+D3 DFPT Γ-point phonons with their ground state (6 atoms, 968 k-points): 69 s on 16 vCPUs (Intel Xeon)."]}}